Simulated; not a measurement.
{"formula": "Sn", "space_group": "Fd-3m", "property": "a first look at the mean thermal expansion and, from orthorhombic up, each axis's", "method": {"name": "quasi-harmonic phonons in a learned potential, starting from the crystal as relaxed in r²SCAN", "program": "the learned potential PET-OMat", "settings": {"potential": "PET-OMat"}, "run_in": "PET-OMat", "by_quantity": ["bulk modulus: PET-OMat, Reuss's bound at 300 K, on a structure that the potential relaxed and DFT didn't", "Grüneisen parameter, linear thermal expansion: PET-OMat, quasi-harmonic to first order, on a structure that the potential relaxed and DFT didn't, at 300 K", "heat capacity: PET-OMat, quasi-harmonic to first order, at constant pressure, on a structure that the potential relaxed and DFT didn't, at 300 K", "mean linear thermal expansion: PET-OMat, quasi-harmonic to first order, on a structure that the potential relaxed and DFT didn't"], "in_general": "The potential, not DFT, relaxes the crystal, whose phonons are calculated with it pulled and pushed. Grüneisen's relation gives the expansion, at the volume of 0 K. A potential's phonons can change erratically with strain. Which axis expands most is often wrong. The potential gives the forces and stresses. Our own scripts relax the crystal and take its compliance and force constants by finite differences, phonopy interpolates those, and the scripts sum over the modes.", "caveats": ["This first-order formula was chosen here over the full quasi-harmonic one because it matched measured expansions better, and this crystal may have been among those compared."]}, "notes": ["Thermal expansion, quasi-harmonic to first order, in the learned potential PET-OMat, which learned PBE. The potential itself relaxed the crystal, to 36.81 Å³ per atom, and every value here is for that structure, which DFT didn't relax. The phonons are on a dense mesh, with the crystal pulled and pushed a little. It leaves out electrons, spins, defects, melting and other changes of phase, and any anharmonicity beyond the modes' shift with strain."], "values": {"mean_linear_thermal_expansion_at_300_K_by_a_learned_potential_in_10⁻⁶/K": 7.6, "mean_linear_thermal_expansion_from_300_to_1000_K_by_a_learned_potential_in_10⁻⁶/K": 7.9, "mean_Grüneisen_parameter_at_300_K_by_a_learned_potential": 0.71, "thermal_pressure_coefficient_at_300_K_by_a_learned_potential_in_MPa/K": 0.77, "Reuss_bulk_modulus_at_300_K_by_a_learned_potential_in_GPa": "33.0 (and 34.4 at 0 K without vibrations)", "heat_capacity_at_constant_pressure_at_300_K_by_a_learned_potential_in_J/(K·mol_of_atoms)": 24.3, "thermal_expansion_along_a_at_300_K_by_a_learned_potential_in_10⁻⁶/K": 7.6, "thermal_expansion_along_b_at_300_K_by_a_learned_potential_in_10⁻⁶/K": 7.6, "thermal_expansion_along_c_at_300_K_by_a_learned_potential_in_10⁻⁶/K": 7.6}, "structure": {"origin_choice": 2, "cell": {"a": 6.566}, "sites": [["Sn", "8a", 0.125, 0.125, 0.125]], "relaxed_in": "r²SCAN", "starting_structure": "a measured one from the Crystallography Open Database"}, "notes_on_the_results": {"notes": ["At 300 K the mean linear coefficient is 7.6 × 10⁻⁶/K. The mean coefficient is 4.8 at 100 K, 7.1 at 200 K, 7.8 at 400 K, 7.9 at 500 K, 8.0 at 700 K, 8.0 at 1000 K and 8.0 at 1300 K, and averages 7.9 from 300 to 1000 K. The modes and the stiffness are kept as at 0 K, so a real crystal's coefficient usually rises further when hot.", "At 300 K the coefficient is the mean Grüneisen parameter, 0.71, times the heat capacity, 1.09 J/(K cm³), over three times the bulk modulus, 33.8 GPa by Reuss's bound, all at the volume that zero-point motion gives at 0 K. The first two multiply to the thermal pressure coefficient, by which the pressure rises at fixed volume: 0.77 MPa/K.", "The lowest third of the modes, at 38 cm⁻¹ on average, have a Grüneisen parameter of −0.67, and add −2.5 × 10⁻⁶/K to the mean coefficient. For the middle third (125 cm⁻¹) those are 1.36 and 4.9, and for the highest (170 cm⁻¹) 1.50 and 5.2.", "Modes with a negative Grüneisen parameter, which stiffen as the crystal swells, take 2.7 × 10⁻⁶/K from the mean coefficient, which is 26% of what the rest adds. They lie at 38 cm⁻¹ on average.", "Zero-point motion changes the static crystal's volume by +0.32%, and warming to 300 K by a further +0.45%. That takes the bulk modulus from the static crystal's 34.4 GPa to 33.0. The heat capacity at 300 K is 24.2 J/(K·mol of atoms) at constant volume, and 24.3 at constant pressure."]}, "run_times": {"this_calculation": ["The learned potential PET-OMat, relaxation (2 atoms): 13 s on 4 vCPUs (AMD EPYC).", "The learned potential PET-OMat, relaxation, and quasi-harmonic phonons in supercells (2-atom unit cell): 34 s on 4 vCPUs (AMD EPYC).", "Together these used 3.1 vCPU-minutes."]}}